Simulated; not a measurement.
{"material": "amorphous B₅₇Li₃₅Al₈ oxide", "nominal_atomic_percent": {"Al": 3.72, "B": 26.51, "Li": 16.28, "O": 53.49}, "how_its_cells_were_made": "The learned potential PET-MAD-S 1.6 cooled 6 melts of about 100 atoms (starting temperature 2300 to 2700 K) at 64 to 75 K/ps, with its pressure corrected to DFT's, to 45% of their starting temperature, and then to 300 K in a few ps. VASP, in r²SCAN+rVV10 without spin, then relaxed each glass's atoms and volume at 0 K. Springs kept the hot anions from pairing. So fast a quench leaves more disorder than a real glass has, and the composition may really crystallise or unmix.", "caution": "Some of these results are doubtful; see the notes after them.", "cell": "Number 3 of 6. One cell's values scatter about the glass's.", "atoms_in_the_cell": {"Al": 3, "B": 27, "Li": 16, "O": 53}, "structure": {"method": "A learned potential's quench, last relaxed in r²SCAN+rVV10 by our DFT code.", "cubic_cell_side_angstrom": 9.957, "positions_angstrom": {"Al": [[9.38, 0.2, 2.4], [7.59, 9.71, 0.09], [4.19, 4.01, 6.67]], "B": [[0.18, 6.71, 4.62], [1.38, 1.55, 3.99], [2.09, 7.65, 8.98], [9.08, 4.35, 8.55], [7.91, 2.13, 8.48], [4.23, 1.81, 8.0], [1.41, 9.65, 7.77], [3.4, 7.55, 3.67], [0.93, 5.27, 2.73], [4.54, 7.24, 9.1], [4.48, 3.3, 2.31], [4.93, 0.31, 9.7], [6.21, 7.14, 3.39], [8.39, 8.08, 4.14], [4.01, 1.34, 3.63], [0.87, 5.06, 0.15], [6.57, 4.1, 8.4], [9.9, 8.24, 0.3], [1.47, 4.59, 7.85], [3.18, 2.05, 0.34], [1.39, 7.49, 6.67], [4.57, 5.3, 3.92], [7.97, 2.47, 5.37], [4.63, 9.17, 5.13], [7.14, 4.36, 1.06], [5.77, 8.1, 7.09], [6.09, 6.58, 1.1]], "Li": [[2.02, 2.2, 6.72], [6.86, 4.45, 3.5], [2.96, 6.55, 1.55], [6.47, 0.82, 6.99], [1.09, 8.22, 2.73], [0.58, 1.93, 9.23], [4.55, 9.06, 1.79], [1.71, 2.86, 2.07], [7.63, 6.79, 8.82], [7.55, 5.97, 6.41], [9.84, 0.65, 6.18], [9.21, 3.27, 3.22], [6.8, 1.91, 2.13], [2.06, 0.0, 0.6], [2.16, 4.76, 5.02], [4.38, 4.2, 9.56]], "O": [[0.99, 8.8, 6.69], [3.45, 6.18, 3.49], [9.51, 4.93, 9.86], [5.63, 6.69, 9.78], [5.85, 9.4, 0.21], [3.99, 0.77, 0.64], [4.94, 4.51, 2.72], [7.95, 3.6, 4.81], [8.57, 8.23, 9.9], [1.19, 6.71, 5.52], [5.34, 4.6, 7.84], [0.87, 7.37, 9.75], [9.31, 8.99, 3.74], [3.94, 8.02, 4.86], [4.57, 0.3, 4.3], [7.13, 5.76, 1.4], [7.09, 8.12, 3.72], [6.4, 3.95, 9.93], [2.16, 9.09, 8.78], [3.7, 3.2, 1.22], [6.96, 7.57, 7.21], [8.99, 2.89, 8.8], [4.66, 7.8, 7.88], [1.84, 4.73, 9.19], [4.22, 4.53, 5.02], [4.94, 0.68, 8.38], [2.92, 8.3, 2.66], [7.92, 0.56, 1.6], [2.7, 1.62, 3.43], [0.48, 6.49, 3.28], [0.14, 4.59, 7.52], [8.02, 1.28, 5.79], [5.59, 7.36, 2.13], [0.37, 1.52, 3.01], [1.38, 5.33, 1.43], [8.83, 7.0, 4.92], [1.02, 0.95, 7.76], [6.81, 2.72, 7.91], [3.31, 7.2, 9.72], [0.98, 4.17, 3.46], [7.89, 0.78, 8.68], [4.2, 2.22, 6.71], [0.39, 9.17, 1.25], [7.66, 3.56, 2.0], [2.0, 6.92, 7.71], [1.84, 1.84, 0.56], [3.56, 2.51, 8.95], [5.86, 6.11, 4.18], [4.94, 2.16, 2.99], [7.78, 4.92, 8.14], [5.52, 9.16, 6.16], [1.15, 1.63, 5.26], [2.41, 4.25, 6.92]]}}, "density": {"method": "The volume that VASP's r²SCAN+rVV10 gave after the learned potential's quench.", "known_error": "It was 4% from the measured density (root mean square) in 45 oxide glasses and dense films.", "g_per_cm3": 2.24}, "thermal_conductivity": {"method": "Calculated by the harmonic theory of Allen and Feldman, in r²SCAN+rVV10 without spin, by our plane-wave PAW DFT code. That relaxed the cell's atoms again at its volume, to 0.003 eV/Å, and found its force constants by perturbation theory, at 500 eV and Γ. They were interpolated to 4×4×4 wavevectors, with the long-ranged forces of the Born charges. A mode's diffusivity sums its couplings to the others by the heat flux, and we gave that sum's delta function a Gaussian's standard deviation of 1.7 meV, which is four spacings of the lower half of the modes. The modes have Bose–Einstein statistics, and the structure is frozen at every temperature. Anharmonicity, the long free paths of sound waves, any electrons' heat and a film's interfaces are left out.", "known_error": "It usually reads low, and it failed its check on films. For about 55 bulk oxide glasses at room temperature, it gave a median 0.8 of the measured value, and 0.65 to 1.1 for eight in ten. About a quarter of those were measured as diffusivities, which we multiplied by our own heat capacities. For 19 oxide and nitride films the median was 0.8 too, but that range was 0.5 to 1.6, and it predicted the changes between one laboratory's films no better than assuming none. In–Zn and In–Ga–Zn oxides read 0.45 to 0.75, and no oxide of Hf or Zr could be checked. Other temperatures are nearly unchecked, and the cold values can be much lower still, as Si₃N₄'s was at 100 K.", "at_300_k_w_per_m_k": 0.862, "along_x_y_and_z_at_300_k_w_per_m_k": [0.851, 0.802, 0.934], "by_temperature_w_per_m_k": {"100 K": 0.406, "150 K": 0.567, "200 K": 0.689, "250 K": 0.785, "300 K": 0.862, "400 K": 0.976, "500 K": 1.05, "600 K": 1.11}}, "dielectric_response": {"method": "Perturbation theory in r²SCAN+rVV10 by our DFT code, on a shifted 2×2×2 mesh, with the ions' part from the harmonic modes at Γ. One soft mode can dominate that part in a cell.", "known_error": "These weren't themselves checked against measurements. In 356 oxide cells both constants were a median 2% above those of a method in VASP, whose static constant erred by about 25% against measured oxides. That one was 1.6 to 1.8 times too high for five of nine films with much La or Zr, and only 0.4 to 0.6 of the four highest measured constants, those of Nb₂O₅, SrTa₂O₆, LaLuO₃ and a bismuth borate.", "electronic_dielectric_constant": 2.46, "static_dielectric_constant": 5.92, "mean_born_charges_e": {"Al": 2.66, "B": 2.2, "Li": 1.06, "O": -1.59}}, "notes_on_the_results": {"caution": ["In this cell, as last relaxed in r²SCAN+rVV10 by our DFT code, boron has only two neighbours within 2 Å at 1 of 27 sites. The learned potential's fast quench often leaves such atoms, which a real glass needn't have. In r²SCAN+rVV10, cells with them typically have a harmonic mode at 1,800 to 2,100 cm⁻¹, which cells without them lack."]}, "run_times": ["r²SCAN+rVV10 relaxation, perturbation theory with a field and Allen–Feldman sums in our DFT code (99 atoms): 274 s on 16 vCPUs (Intel Xeon)."]}